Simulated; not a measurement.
{"formula": "Ba3Pd9SbP2", "space_group": "P-3m1", "property": "optical response and colour of a metal", "method": {"name": "r²SCAN", "program": "dft", "known_error": "In our tests on 21 metals, its reflectance near 633 nm missed the measured one by 4 percentage points in the median, but by 19 to 28 in copper, TiN and AuAl₂, and in an earlier test by 38 in VN."}, "notes": ["The spectrum is that of independent particles, without local fields or spin–orbit coupling. The free electrons' damping isn't calculated, but taken as 0.1 eV. The transitions between bands are smeared by 0.1 eV, and their lifetimes, which would smooth peaks and dips, are left out.", "A reflectance is a flat surface's at normal incidence, and the colour is that of its mirror reflection in daylight. They and ε are means over polarisations. The film is free-standing and has that mean ε, and the sunlight is AM1.5G. The sphere is far smaller than the wavelength, and a value for a range is a mean over photon energy. The dip is the lowest clear local minimum from 390 to 750 nm, and its place is only rough.", "The lowest plasmon is taken as the first energy at which ε₁ rises through zero with an ε₂ under 2, or under 5 if that zero is sharp. The strongest peak of energy loss can lie far higher. Over 8 eV ε₁ often grazes zero, so the plasmon can be many eV wide, and another zero could have counted. Its energy hasn't been tested against measurement."], "structure": {"cell": {"a": 6.526, "c": 8.964}, "sites": [["Ba", "1a", 0, 0, 0], ["Ba", "2d", "1/3", "2/3", 0.3628], ["Pd", "3e", 0.5, 0, 0], ["Pd", "6i", 0.1526, 0.8474, 0.7226], ["Sb", "1b", 0, 0, 0.5], ["P", "2d", "1/3", "2/3", 0.8376]], "relaxed_in": "r²SCAN", "starting_structure": "a calculated one from the Alexandria database"}, "values": {"unscreened_plasma_energy_of_free_electrons_eV": 1.66, "least_unscreened_plasma_energy_over_polarisations_eV": 1.29, "polarisation_of_plasmon_and_onset": "across c", "lowest_plasmon_eV": 10.15, "interband_onset_eV": null, "reflectance_percent": {"450 nm": 37, "550 nm": 39, "633 nm": 34, "650 nm": 35}, "permittivity_at_633_nm": {"ε1": 3.8, "ε2": 8.7}, "dip_in_reflectance": {"wavelength_nm": 620, "reflectance_percent": 34}, "interband_ε2": {"0.5 eV": 30, "0.75 eV": 26, "1 eV": 25, "1.25 eV": 18, "1.5 eV": 16, "2 eV": 8.7, "3 eV": 10, "5 eV": 5.4}, "colour_CIELAB": {"L*": 67, "a*": -4, "b*": 0, "C*": 4}, "sunlight_absorbed_by_an_opaque_piece_percent": 56, "daylight_through_a_10_nm_film_percent": 40, "width_of_hyperbolic_range_eV": 0.0, "absorption_of_a_small_sphere_in_water_um2_per_um3": {"400 to 700 nm": 18, "700 to 1350 nm": 8.1}, "mean_interband_ε2_from_800_to_2500_nm": 23}, "ground_state": {"method": "r²SCAN", "program": "dft", "energy_above_hull_meV_per_atom": 110, "magnetic_order": "none"}, "notes_on_the_results": {"notes": ["The free electrons' plasma energy is 1.66 eV (1.8 across c and 1.3 along c). The plasmon is given for light polarised across c, where the crystal conducts best. That polarisation's ε₁ first rises through zero at 0.77 eV, but with an ε₂ of 23 that is too damped to count as a plasmon. The lowest zero that is sharp, or has little loss, is the plasmon at 10.15 eV.", "For light polarised across c, the ε₂ of the transitions between bands is already over 1 at 0.3 eV, the lowest energy that is looked at, so no onset is given. A clear window, in which it stays under 1 just above the plasmon, is looked for only where the plasmon lies under 5 eV.", "At 633 nm, depending on the polarisation, it reflects 33% across c and 37% along c, a contrast of 4 points.", "Between 0.5 and 5 eV, a small sphere of it in water absorbs with its most prominent peak at 1.84 eV, where its cross-section for each volume is 16 μm² per μm³ and ε is 1.7 + 8.8i for the polarisation that absorbs most. By 5 eV that cross-section has risen further, to 54. The sphere's plasmon needs ε₁ near −3.5 and a small ε₂.", "From 0.3 eV, the lowest energy that is looked at, to 0.76 eV, ε₁ is negative for one polarisation and positive for another, and that is the widest of several such stretches. But to count as hyperbolic it has to be larger in size than ε₂ in both, and no such range is 0.05 eV wide. Within that stretch it comes nearest at 0.36 eV, where ε is −8.9 + 58i across c and 20 + 19i along c."]}, "run_times": {"this_property": ["r²SCAN single point with independent-particle optics (15 atoms, 240 k-points, 263 bands, k·p interpolation between the k-points): 5.6 min on 4 vCPUs (Intel Xeon)."]}}